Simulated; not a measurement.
{"series": "Guests as interstitials at the Σ5 (310)[001] symmetric tilt boundary of Si (diamond)", "what_changes": "the guest or its charge", "about": "These values are gathered from the members' own records, and the series may have further members that aren't given here. A pair of members is compared in the methods that have both. The methods disagree on it if two put it in opposite orders, each by more than any stated margin, and it's otherwise too close to tell if one is within that margin. Signs are counted likewise. A percentage is null where the mean size is within the margin. Agreement between methods doesn't show that they're right.", "quantities": [{"quantity": "segregation energy, in eV: the guest's lowest form at the boundary less its lowest in the bulk, so negative where it's bound", "methods_and_checks": ["r²SCAN relaxations, from a learned potential's search, with the other methods as single points on those structures, scaled to their own lattices. They're at 0 K, with one guest in a small periodic cell. DD-PBE0 is the dielectric-dependent hybrid, with 8.5% of exact exchange, from r²SCAN's ε∞ of the crystal. A guest is kept to its named sort of site, in the bulk too, though it may prefer another. In our tests on 11 cases in semiconductors, twice the area moved the lowest segregation energy by 0.02 eV on average (5% of the mean size, and at most 0.15 eV). Harder searches on other potentials found a form over 0.05 eV lower, in the bulk or at the boundary, in none of 20 random cases. Too few measurements could be compared to pass or fail our segregation energies in semiconductors. The mean error of r²SCAN was 0.62 eV for 3 enthalpies in polycrystalline Si (52% of their size, with all of ours too weakly bound). The median of three of our higher-energy boundaries stood for a polycrystal."], "members": [{"member": "H as an interstitial, at charge 0", "r²SCAN": -0.52, "HSE06": -0.53, "DD-PBE0": -0.48, "PBEsol": -0.4}, {"member": "O as an interstitial, at charge 0", "r²SCAN": -0.58, "HSE06": -0.57, "DD-PBE0": -0.53, "PBEsol": -0.49}, {"member": "Cu as an interstitial, at charge 0", "note": "In DD-PBE0, in the perfect crystal and at the boundary, the program questioned a state or an energy (uneven_filling).", "r²SCAN": -0.37, "HSE06": -0.4, "DD-PBE0": -0.39, "PBEsol": -0.32}, {"member": "Cu as an interstitial, at charge +1", "r²SCAN": -0.39, "HSE06": -0.38, "DD-PBE0": -0.38, "PBEsol": -0.36}, {"member": "As as an interstitial, at charge 0", "r²SCAN": -1.54, "HSE06": -1.53, "DD-PBE0": -1.42, "PBEsol": -1.3}], "agreement": {"margin": 0.05, "all methods": {"on_each_member's_sign": {"agree": 5, "disagree": 0}, "on_each_pair's_order": {"agree": 7, "disagree": 0, "too_close_to_tell": 3}}, "HSE06 against r²SCAN": {"on_each_member's_sign": {"agree": 5, "disagree": 0}, "on_each_pair's_order": {"agree": 8, "disagree": 0, "too_close_to_tell": 2}, "mean_difference": -0.002, "mean_absolute_difference_as_percent_of_the_mean_size": 2.1, "mean_absolute_difference_in_changes_between_members_as_percent_of_their_mean_size": 4.0}, "DD-PBE0 against r²SCAN": {"on_each_member's_sign": {"agree": 5, "disagree": 0}, "on_each_pair's_order": {"agree": 8, "disagree": 0, "too_close_to_tell": 2}, "mean_difference": 0.04, "mean_absolute_difference_as_percent_of_the_mean_size": 7.1, "mean_absolute_difference_in_changes_between_members_as_percent_of_their_mean_size": 12.6}, "PBEsol against r²SCAN": {"on_each_member's_sign": {"agree": 5, "disagree": 0}, "on_each_pair's_order": {"agree": 8, "disagree": 0, "too_close_to_tell": 2}, "mean_difference": 0.106, "mean_absolute_difference_as_percent_of_the_mean_size": 15.6, "mean_absolute_difference_in_changes_between_members_as_percent_of_their_mean_size": 19.4}}}]}